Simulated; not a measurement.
{"formula": "CsI", "space_group": "Pm-3m", "property": "relaxed structure and ground state", "method": {"name": "rVV10", "program": "VASP 6.6.1", "in_general": "The crystal is relaxed with density functional theory in VASP, a plane-wave PAW code, using rVV10, a nonlocal van der Waals functional, with spin. DFT starts from a learned potential's guess (PET-MAD or PET-OMat) where that lies near the starting structure, and from the starting structure too where the guess goes far. A few collinear magnetic orders are tried wherever a moment survives, and the relaxation keeps the starting symmetry unless such an order lowers it. All this is at 0 K, for perfectly ordered crystals, without zero-point energy, spin–orbit coupling or a Hubbard U. VASP gives the energies, forces and stresses, and our own optimiser moves the atoms and the cell, with the stress corrected for the finite cutoff.", "caveats": ["Spin–orbit coupling, which is left out, may narrow this gap. In our tests on 207 iodides, pooled over methods from PBE and r²SCAN to hybrids and G₀W₀, it took 0.2 eV off the gap in the median, and up to 0.5."]}, "values": {"volume_Å3_per_atom": 46.94, "density_g_per_cm3": 4.6, "formation_energy_eV_per_atom": -1.611, "band_gap_eV": 3.62, "least_direct_gap_eV": 3.7, "magnetic_order": "none"}, "structure": {"cell": {"a": 4.545}, "sites": [["Cs", "1a", 0, 0, 0], ["I", "1b", 0.5, 0.5, 0.5]], "relaxed_in": "rVV10", "starting_structure": "a measured one from the Crystallography Open Database", "before_relaxation": {"space_group": "Pm-3m", "cell": {"a": 4.567}, "sites": [["Cs", "1a", 0, 0, 0], ["I", "1b", 0.5, 0.5, 0.5]]}}, "measured": ["Measured at an unlisted temperature: a = 4.567 Å (Wyckoff, Crystal Structures, volume 1, 1963; COD 9008790). The relaxed volume is 1.4% smaller."], "notes_on_the_results": {"notes": ["Relaxed CsI: space group Pm-3m, 2 atoms in the primitive cell, 46.94 Å³ per atom, 4.60 g/cm³", "Neighbours: Cs has 8 I at 3.94 Å [CsI₈ cube]. I has 8 Cs at 3.94 Å.", "Formation energy: −1.611 eV per atom, from bcc Cs (space group Im-3m) and solid I₂ (space group Cmce).", "Magnetism: no moments survive from a start with parallel spins.", "Band gap (rVV10): 3.62 eV, indirect, from M to Γ. The least direct gap is 3.70 eV, at Γ. Spin–orbit coupling, which is left out, may narrow this gap. In our tests on 207 iodides, pooled over methods from PBE and r²SCAN to hybrids and G₀W₀, it took 0.2 eV off the gap in the median, and up to 0.5."]}, "run_times": {"this_calculation": ["VASP, rVV10 single point (2 atoms, 54 k-points, spin-polarised, light settings): 14 s on 16 vCPUs (Intel Xeon).", "The learned potential PET-OMat, finite-difference Hessian to precondition DFT's relaxation, 2 runs (2 atoms): 8 to 9 s each on 4 vCPUs (AMD EPYC).", "VASP, rVV10 relaxation, 2 runs (2 atoms): 43 s (54 k-points, 4 steps) and 52 s (256 k-points, 3 steps) on 16 vCPUs.", "VASP, rVV10 single point with band energies (2 atoms, 5×5×5 k-mesh, bands at 71 k-points): 16 s on 16 vCPUs (AMD EPYC).", "Together these used 34 vCPU-minutes."]}}